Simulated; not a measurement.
{"title": "Solution and diffusion of Cl in amorphous Mo₂C", "host": "amorphous Mo₂C", "guest": "Cl", "method": "Plane-wave PAW DFT in VASP 6.6.1, as means over periodic cells of 100 to 120 atoms that learned potentials quenched. The learned potential PET-MAD-S 1.6 mapped the guest's sites and hops. r²SCAN chose among them, and relaxed the lowest site and the highest saddle. PBEsol and RPBE are single points on those structures, scaled to their own volumes of the host, and may themselves prefer others. The searches, relaxations and vibrations used 400 eV, the k-point (¼, ¼, ¼), Gaussian smearing of 0.15 eV and, for most elements, cheaper PAW files. The final single points used 500 eV, a shifted 2×2×2 mesh and smearing of 0.1 eV, extrapolated to none, with the files C_GW_new, Cl_h, Mo_sv. Atoms were moved without spin. r²SCAN's final run was repeated from starting moments for the glass alone, and for another structure if that or a rough test of its own gained over 0.01 eV. The lower counts, and the other methods have no spin. r²SCAN favours moments, so a few μB in a cell needn't mean that the real glass is magnetic. The potential's own forces on the glass alone were subtracted from it, and we added weak springs against the glass's rearrangements, which it puts too low. Sites and tops were ranked by DFT's single points, less the potential's estimate of their further relaxation, and it also chose the steps of DFT's relaxations. The highest saddle was converged on DFT's forces, has a negative curvature along its mode, and was relaxed to both sides. The energies of the other sites and tops are r²SCAN's single points at structures that the potential relaxed, and so are too high, and can lie over the converged saddle. The chain's neighbours and jumps are all the potential's, and its sample of places is spread evenly over the potential's ranking.", "lab_check": "This sort of case hasn't been checked against measurements. For H in metallic glasses, the same calculation mostly gave barriers that were too high, by 30 to 80%, and too low a D.", "known_errors": "Six cells with H, O or F were repeated in r²SCAN in four ways: on a 3×3×3 mesh, at 600 eV with more exact PAW files, relaxed on the final settings, and in a second program (our DFT code). The activation energy of diffusion moved by at most 0.08 eV or 6%, and the solution energy by at most 0.03 eV or 14% for H, and 0.11 eV or 3% for O and F. The search can err by more. A harder map, from another seed, changed neither energy in three cells with H. In six with O or F it left the solution energy alone, and changed the activation energy by −7 to +3%, or once by −13% through a fall of the glass's own. In three with Cl it moved the solution energy by −0.9 to +0.2 eV (up to 70%), and the activation energy by −8 to +39%. Relaxing four more sites in DFT gave a lower total energy in 2 of 12 cells with O or F, by 8 and 24% of the activation energy, perhaps through falls of the glass's own. No other guest had these tests. They came before a further search, with the guest in each host atom's place, which a cell names if it had it. Between the cells of one glass, the activation energy of diffusion has a standard deviation of about 15%. The solution energy's is 0.06 eV for H in alloys and 0.2 eV in nitrides and carbides (of a typical 0.4 eV), 0.2 to 0.3 eV for N, O and F (about 10%), 0.3 to 0.4 eV for B, C and Cl (35 to 50%), and 0.2, 0.45 and 0.7 eV for He, S and Ar (about 20%). Br's is 0.7 eV, as large as its typical value. A smaller difference between two hosts may be chance.", "the_host": {"cells": "3 periodic cells with no surface, chosen from four or five for a low energy and no strong Bragg peak, though so small a cell can be partly ordered or demixed. Learned potentials quenched them from the melt (NEP89, under 1 GPa, at about 40 and 200 K/ps). The learned PET-MAD-S 1.6 annealed each briefly and kept whichever of 470 or more local disturbances, swaps of unlike atoms among them, lowered it, and r²SCAN relaxed it to about zero stress, in our DFT code, which also gave its density and modulus. Such a glass can still settle further, and a deposited film can be more porous, less pure or crystalline.", "atoms_in_a_cell": {"C": 36, "Mo": 72}, "density_g_cm3": 9.02, "rough_bulk_modulus_GPa": 280.0}, "definitions": "The guest is one added, neutral atom in a cell of fixed size. No atom is taken out, so a slow reaction with the film could end lower. Its solution energy is that of the lowest site found, over the glass and one atom's share of Cl₂ gas, in the same method. The activation energy of permeation is that of the highest saddle on the lowest chain of hops found that repeats without end, in whichever direction is easiest, from the same zero, and can be negative. That of diffusion is the difference of the two. Both are for a dilute guest that has found the lowest site, with no pores, surfaces or other guests, and none of the three includes vibrations. A chain restores the glass once in each period, so any easier way that leaves it changed, as by trading places with its atoms, is missed. Sites at which the potential shows that the glass has had a fall of its own aren't used. Where DFT still finds that the glass's moves at the site or the saddle lower it without the guest, that energy counts from the lower glass. The guest's own damage can hide such a fall, and none is taken out of the total energies of the chain and the other places. Vibrations are the guest's own, harmonic, with the host held, and at the saddle the two highest count. All three can be real there, since the unstable mode also moves the host. A zero-point term is to be added to its energy. D can be off by several orders of magnitude, and by most when cold. It's the chain's mean squared jump times the quantum harmonic rate from the lowest site over the highest saddle, with no tunnelling, no other sites filled and no other saddles. Its mean over the cells is geometric. A partial volume comes from the rise in pressure and the host's rough bulk modulus, and so does the estimated change at a relaxed volume, which isn't included in any value. Neighbours are at most 15% farther than the nearest atom, or 28% once each distance is divided by the sum of the two covalent radii. atoms_near gives the x, y and z from the guest, in Å, of the atoms within 3.4 Å. Charges are Bader's.", "means_over_the_cells": {"solution_energy_eV": {"PBEsol": 0.6, "RPBE": 1.36}, "activation_energy_of_permeation_eV": {"r²SCAN": 4.33, "PBEsol": 3.93, "RPBE": 4.56}, "activation_energy_of_diffusion_eV": {"r²SCAN": 3.52, "PBEsol": 3.33, "RPBE": 3.2}, "zero-point_terms_eV": {"r²SCAN": {"solution_energy": 0.04, "activation_energy_of_permeation": 0.03, "activation_energy_of_diffusion": -0.01}}, "log10_of_D_in_m²_per_s": {"25 °C": {"r²SCAN": -66.4, "PBEsol": -63.1, "RPBE": -60.9, "spread": 5.5}, "100 °C": {"r²SCAN": -54.4, "PBEsol": -51.8, "RPBE": -50.0, "spread": 4.4}, "400 °C": {"r²SCAN": -33.2, "PBEsol": -31.7, "RPBE": -30.8, "spread": 2.4}}, "log10_of_the_ideal_gas's_pressure_in_bar_that_half_fills_the_lowest_site": {"25 °C": {"r²SCAN": 37.7, "PBEsol": 31.1, "RPBE": 56.7, "spread": 25.6}, "100 °C": {"r²SCAN": 32.1, "PBEsol": 26.8, "RPBE": 47.2, "spread": 20.5}, "400 °C": {"r²SCAN": 22.0, "PBEsol": 19.1, "RPBE": 30.4, "spread": 11.3}}}, "methods_agree_on_the_sign_of": {"solution_energy": true, "activation_energy_of_permeation": true}, "methods'_spread_as_a_%_of_the_activation_energy_of_diffusion": 9, "by_cell": {"cell 1": {"search": "On the potential, 220 starts, 100 shakes of the lower sites and 697 rough paths gave sites at 109 places over 1 Å apart, and 35 saddles. No saddles were found to join 8 of the paths that were refined, which count by their highest points. In its further search for the lowest site, 1110 starts had the guest in a host atom's place, and that atom in a hole beside it.", "solution_energy_eV": {"r²SCAN": 0.39, "PBEsol": 0.15, "RPBE": 1.03}, "activation_energy_of_permeation_eV": {"r²SCAN": 4.91, "PBEsol": 4.56, "RPBE": 5.1}, "activation_energy_of_diffusion_eV": {"r²SCAN": 4.52, "PBEsol": 4.41, "RPBE": 4.07}, "r²SCAN": {"lowest_site": {"neighbours_Å": "Mo 2.35, Mo 2.40, Mo 2.42, Mo 2.47, Mo 2.52", "charge_e": -0.77, "cell's_moment_μB": {"with_the_guest": 0.0, "glass_alone": 0.0}, "wavenumbers_per_cm": "240, 347, 374", "partial_volume_Å³": 10.9, "estimated_change_at_a_relaxed_volume_eV": -0.12, "host's_largest_move_Å": "Mo 1.69", "without_the_guest": "the glass relaxes to another state, at +0.52 eV on the searches' settings"}, "highest_saddle": {"neighbours_Å": "Mo 2.22, Mo 2.29, Mo 2.29, Mo 2.48, Mo 2.62", "charge_e": -0.84, "cell's_moment_μB": {"with_the_guest": 0.0, "glass_alone": 0.0}, "wavenumbers_per_cm": "154i, 307, 484", "partial_volume_Å³": 20.1, "estimated_change_at_a_relaxed_volume_eV": -0.34, "host's_largest_move_Å": "Mo 1.16", "without_the_guest": "the glass relaxes back", "atoms_near": "Mo 1.63 -0.67 -1.35; Mo -1.57 -0.44 1.61; Mo -1.33 1.80 -0.50; Mo 1.13 -1.69 1.42; Mo 0.62 2.09 1.46; C 0.11 -0.68 -2.89; Mo 1.64 2.31 -1.09; Mo -2.93 -0.52 -0.83; C 1.63 -2.68 -0.45; Mo 3.02 0.70 0.92; C -0.43 0.90 3.15"}, "total_energies_over_the_lowest_site's_on_the_searches'_settings_eV": {"an_even_sample_of_the_places": [["5 Mo", 0.97], ["6 Mo", 3.0], ["6 Mo", 3.2], ["1 C, 5 Mo", 3.71], ["5 Mo", 3.3], ["7 Mo", 3.76], ["1 C, 5 Mo", 3.65], ["1 C, 5 Mo", 4.56], ["1 C, 4 Mo", 4.54], ["1 C, 6 Mo", 6.11]], "one_period_of_the_chain": [{"from": "4 Mo", "site_eV": 1.24, "jump_Å": 2.6, "through": "5 Mo", "converged_saddle_eV": 4.38}, {"from": "6 Mo", "site_eV": 3.92, "jump_Å": 0.0, "through": "6 Mo", "top_eV": 3.86}, {"from": "6 Mo", "site_eV": 3.83, "jump_Å": 0.4, "through": "1 C, 7 Mo", "rough_path's_top_eV": 3.93}, {"from": "1 C, 6 Mo", "site_eV": 4.0, "jump_Å": 3.3, "through": "6 Mo", "rough_path's_top_eV": 4.45}, {"from": "5 Mo", "site_eV": 1.51, "jump_Å": 2.0, "through": "1 C, 5 Mo", "rough_path's_top_eV": 4.17}, {"from": "5 Mo", "site_eV": 3.21, "jump_Å": 3.2, "through": "4 Mo", "rough_path's_top_eV": 4.77}, {"from": "1 C, 7 Mo", "site_eV": 2.86, "jump_Å": 0.1, "through": "1 C, 7 Mo", "top_eV": 2.99}, {"from": "1 C, 5 Mo", "site_eV": 2.97, "jump_Å": 0.7, "through": "1 C, 6 Mo", "top_eV": 3.37}, {"from": "2 C, 7 Mo", "site_eV": 3.32, "jump_Å": 0.3, "through": "1 C, 6 Mo", "top_eV": 3.34}, {"from": "1 C, 7 Mo", "site_eV": 3.4, "jump_Å": 3.4, "through": "2 C, 4 Mo", "top_eV": 4.82}, {"from": "1 C, 5 Mo", "site_eV": 2.89, "jump_Å": 2.6, "through": "2 C, 6 Mo", "top_eV": 2.98}]}}}, "cell 2": {"search": "On the potential, 220 starts, 100 shakes of the lower sites and 609 rough paths gave sites at 113 places over 1 Å apart, and 39 saddles. No saddles were found to join 17 of the paths that were refined, which count by their highest points. In its further search for the lowest site, 1098 starts had the guest in a host atom's place, and that atom in a hole beside it.", "solution_energy_eV": {"PBEsol": 0.88, "RPBE": 1.62}, "activation_energy_of_permeation_eV": {"r²SCAN": 3.98, "PBEsol": 3.57, "RPBE": 4.3}, "activation_energy_of_diffusion_eV": {"r²SCAN": 2.83, "PBEsol": 2.69, "RPBE": 2.68}, "r²SCAN": {"lowest_site": {"neighbours_Å": "Mo 2.34, Mo 2.41, Mo 2.44, Mo 2.54, Mo 2.70, Mo 2.95, Mo 2.99", "charge_e": -0.79, "cell's_moment_μB": {"with_the_guest": 0.0, "glass_alone": 0.0}, "wavenumbers_per_cm": "213, 256, 352", "partial_volume_Å³": 15.0, "estimated_change_at_a_relaxed_volume_eV": -0.23, "host's_largest_move_Å": "C 2.90", "without_the_guest": "the glass relaxes to another state, at +0.07 eV on the searches' settings, and with only some of those moves to one at -0.13", "atoms_near": "Mo 0.13 -0.80 -2.20; Mo 1.56 1.79 0.41; Mo 1.96 -1.44 0.22; Mo -1.96 1.36 0.87; Mo 0.57 0.31 2.62; C -0.20 2.16 1.77; C -0.50 -2.56 -1.06; Mo -1.03 -2.54 1.10; Mo -2.34 -1.54 -1.05; C -2.78 -0.63 0.96; Mo 0.50 2.20 -2.23; C 3.18 0.52 0.47; C -0.42 -1.59 2.88"}, "highest_saddle": {"neighbours_Å": "Mo 2.25, Mo 2.30, Mo 2.32, Mo 2.38, C 2.56, Mo 2.72, Mo 2.86", "charge_e": -0.79, "cell's_moment_μB": {"with_the_guest": 0.0, "glass_alone": 0.0}, "wavenumbers_per_cm": "287, 384, 439", "partial_volume_Å³": 14.0, "estimated_change_at_a_relaxed_volume_eV": -0.17, "host's_largest_move_Å": "C 1.83", "without_the_guest": "the glass relaxes to another state, at +0.34 eV on the searches' settings", "atoms_near": "Mo -1.99 0.91 0.51; Mo 0.27 1.48 -1.74; Mo 0.84 -0.84 1.99; Mo -1.46 -1.86 0.27; C -0.22 -2.12 -1.42; C 2.05 -0.10 -1.59; C -0.90 0.44 2.40; Mo 2.62 0.73 0.18; Mo 1.73 -2.16 -0.73; Mo -1.64 -0.74 -2.29; Mo 0.27 2.19 2.17"}, "total_energies_over_the_lowest_site's_on_the_searches'_settings_eV": {"an_even_sample_of_the_places": [["1 C, 7 Mo", 1.93], ["8 Mo", 2.58], ["5 Mo", 2.7], ["4 Mo", 3.56], ["7 Mo", 2.8], ["5 Mo", 3.6], ["4 Mo", 3.1], ["1 C, 5 Mo", 4.33], ["4 Mo", 4.32], ["1 C, 5 Mo", 5.33]], "one_period_of_the_chain": [{"from": "2 C, 6 Mo", "site_eV": 3.36, "jump_Å": 0.8, "through": "1 C, 6 Mo", "converged_saddle_eV": 3.1}, {"from": "2 C, 6 Mo", "site_eV": 1.88, "jump_Å": 0.2, "through": "2 C, 6 Mo", "top_eV": 2.27}, {"from": "1 C, 6 Mo", "site_eV": 1.87, "jump_Å": 0.3, "through": "1 C, 6 Mo", "top_eV": 2.05}, {"from": "1 C, 6 Mo", "site_eV": 2.02, "jump_Å": 2.5, "through": "5 Mo", "rough_path's_top_eV": 3.3}, {"from": "5 Mo", "site_eV": 2.12, "jump_Å": 0.4, "through": "4 Mo", "top_eV": 2.37}, {"from": "5 Mo", "site_eV": 2.12, "jump_Å": 0.1, "saddle": "none on the potential"}, {"from": "5 Mo", "site_eV": 2.0, "jump_Å": 1.3, "through": "6 Mo", "top_eV": 1.92}, {"from": "1 C, 4 Mo", "site_eV": 1.38, "jump_Å": 0.4, "saddle": "none on the potential"}, {"from": "1 C, 5 Mo", "site_eV": 1.79, "jump_Å": 3.6, "through": "5 Mo", "rough_path's_top_eV": 3.16}, {"from": "6 Mo", "site_eV": 1.93, "jump_Å": 0.7, "through": "6 Mo", "top_eV": 1.89}, {"from": "6 Mo", "site_eV": 1.84, "jump_Å": 2.0, "through": "5 Mo", "top_eV": 2.45}, {"from": "5 Mo", "site_eV": 1.97, "jump_Å": 0.4, "through": "5 Mo", "top_eV": 2.03}, {"from": "5 Mo", "site_eV": 1.9, "jump_Å": 1.9, "through": "5 Mo", "top_eV": 3.28}, {"from": "7 Mo", "site_eV": 2.71, "jump_Å": 2.5, "through": "6 Mo", "rough_path's_top_eV": 3.26}, {"from": "4 Mo", "site_eV": 2.1, "jump_Å": 0.8, "through": "4 Mo", "top_eV": 2.85}, {"from": "4 Mo", "site_eV": 2.71, "jump_Å": 0.8, "through": "5 Mo", "top_eV": 2.7}, {"from": "5 Mo", "site_eV": 1.96, "jump_Å": 1.1, "through": "6 Mo", "top_eV": 2.83}, {"from": "5 Mo", "site_eV": 2.53, "jump_Å": 2.6, "through": "1 C, 7 Mo", "rough_path's_top_eV": 3.05}, {"from": "5 Mo", "site_eV": 2.76, "jump_Å": 0.9, "saddle": "none on the potential"}]}}}, "cell 3": {"search": "On the potential, 220 starts, 100 shakes of the lower sites and 679 rough paths gave sites at 113 places over 1 Å apart, and 46 saddles. No saddles were found to join 17 of the paths that were refined, which count by their highest points. In its further search for the lowest site, 1103 starts had the guest in a host atom's place, and that atom in a hole beside it.", "solution_energy_eV": {"PBEsol": 0.78, "RPBE": 1.44}, "activation_energy_of_permeation_eV": {"r²SCAN": 4.09, "PBEsol": 3.67, "RPBE": 4.29}, "activation_energy_of_diffusion_eV": {"r²SCAN": 3.22, "PBEsol": 2.89, "RPBE": 2.85}, "r²SCAN": {"lowest_site": {"neighbours_Å": "Mo 2.34, Mo 2.38, Mo 2.38, Mo 2.45, Mo 2.95", "charge_e": -0.71, "cell's_moment_μB": {"with_the_guest": 0.0, "glass_alone": 0.0}, "wavenumbers_per_cm": "252, 281, 420", "partial_volume_Å³": 15.8, "estimated_change_at_a_relaxed_volume_eV": -0.2, "host's_largest_move_Å": "C 2.16", "without_the_guest": "the glass relaxes to another state, at +1.24 eV on the searches' settings, and with only some of those moves to one at -0.06", "atoms_near": "Mo 0.46 -2.22 0.58; Mo -0.16 1.52 -1.82; Mo -1.11 -0.40 2.07; Mo 1.62 0.19 1.83; Mo 2.15 1.98 -0.36; C -2.76 -0.72 0.78; C -2.20 1.34 -1.50; C 1.27 2.28 1.53; C -0.10 -0.13 -3.06; C -1.50 1.65 2.17; Mo 1.92 -0.21 -2.54; C 2.27 -1.94 1.49; Mo -3.01 1.37 0.65; Mo 3.14 -1.23 -0.25; Mo -0.63 3.22 0.85"}, "highest_saddle": {"neighbours_Å": "Mo 2.34, Mo 2.39, Mo 2.39, Mo 2.53, C 2.64, Mo 2.87", "charge_e": -0.72, "cell's_moment_μB": {"with_the_guest": 0.0, "glass_alone": 0.0}, "wavenumbers_per_cm": "257, 262, 351", "partial_volume_Å³": 17.1, "estimated_change_at_a_relaxed_volume_eV": -0.25, "host's_largest_move_Å": "Mo 1.50", "without_the_guest": "the glass relaxes back", "atoms_near": "Mo -0.47 2.21 -0.64; Mo -0.91 -0.20 -2.20; Mo -2.35 0.27 0.35; Mo -0.20 -1.83 1.74; C 0.54 -1.83 -1.83; C 1.68 -1.98 -0.93; C 2.18 1.33 1.11; Mo 2.74 -0.66 0.51; C -2.11 -0.94 2.04; Mo 2.07 -0.23 -2.41; Mo -1.08 0.56 3.03; Mo 1.64 0.26 2.82; Mo -1.54 -2.75 -1.16"}, "total_energies_over_the_lowest_site's_on_the_searches'_settings_eV": {"an_even_sample_of_the_places": [["5 Mo", 1.05], ["6 Mo", 2.0], ["1 C, 6 Mo", 2.06], ["8 Mo", 2.46], ["2 C, 4 Mo", 3.09], ["5 Mo", 3.02], ["6 Mo", 3.35], ["5 Mo", 3.71], ["4 Mo", 4.66], ["2 C, 6 Mo", 5.49]], "one_period_of_the_chain": [{"from": "1 C, 4 Mo", "site_eV": 2.99, "jump_Å": 1.5, "through": "1 C, 5 Mo", "converged_saddle_eV": 3.43}, {"from": "4 Mo", "site_eV": 2.79, "jump_Å": 0.6, "through": "1 C, 5 Mo", "top_eV": 2.96}, {"from": "1 C, 5 Mo", "site_eV": 1.98, "jump_Å": 0.9, "through": "5 Mo", "top_eV": 3.76}, {"from": "4 Mo", "site_eV": 2.52, "jump_Å": 0.9, "through": "5 Mo", "top_eV": 2.65}, {"from": "1 C, 5 Mo", "site_eV": 2.35, "jump_Å": 1.7, "through": "1 C, 5 Mo", "top_eV": 2.55}, {"from": "5 Mo", "site_eV": 0.57, "jump_Å": 2.3, "through": "6 Mo", "top_eV": 3.21}, {"from": "5 Mo", "site_eV": 1.12, "jump_Å": 0.2, "through": "5 Mo", "rough_path's_top_eV": 1.52}, {"from": "5 Mo", "site_eV": 1.27, "jump_Å": 0.3, "through": "5 Mo", "top_eV": 1.25}, {"from": "5 Mo", "site_eV": 1.15, "jump_Å": 0.5, "through": "5 Mo", "rough_path's_top_eV": 1.97}, {"from": "5 Mo", "site_eV": 1.75, "jump_Å": 0.4, "through": "5 Mo", "top_eV": 1.76}, {"from": "5 Mo", "site_eV": 1.05, "jump_Å": 2.2, "through": "1 C, 4 Mo", "top_eV": 3.32}, {"from": "2 C, 5 Mo", "site_eV": 3.06, "jump_Å": 0.7, "through": "2 C, 5 Mo", "top_eV": 2.93}, {"from": "1 C, 5 Mo", "site_eV": 2.71, "jump_Å": 1.0, "through": "2 C, 5 Mo", "top_eV": 3.21}, {"from": "1 C, 7 Mo", "site_eV": 3.18, "jump_Å": 1.9, "through": "1 C, 4 Mo", "top_eV": 3.4}, {"from": "6 Mo", "site_eV": 1.79, "jump_Å": 1.1, "through": "6 Mo", "top_eV": 2.43}, {"from": "5 Mo", "site_eV": 2.35, "jump_Å": 0.4, "through": "5 Mo", "top_eV": 2.61}, {"from": "5 Mo", "site_eV": 2.67, "jump_Å": 1.4, "through": "4 Mo", "top_eV": 3.78}, {"from": "5 Mo", "site_eV": 3.78, "jump_Å": 0.6, "through": "5 Mo", "top_eV": 3.9}, {"from": "5 Mo", "site_eV": 3.85, "jump_Å": 1.0, "through": "5 Mo", "top_eV": 3.91}, {"from": "6 Mo", "site_eV": 2.66, "jump_Å": 0.8, "saddle": "none on the potential"}, {"from": "6 Mo", "site_eV": 3.07, "jump_Å": 2.1, "through": "6 Mo", "rough_path's_top_eV": 4.06}, {"from": "2 C, 6 Mo", "site_eV": 2.86, "jump_Å": 1.0, "through": "2 C, 6 Mo", "rough_path's_top_eV": 3.05}]}}}}, "doubts": ["Some of these results are doubtful; see the notes after them."], "notes_on_the_results": {"doubts": ["In cell 1, at the lowest site one of the host's Mo atoms has moved 1.7 Å, to another place. The search can miss lower sites of that sort, and the way to this one wasn't calculated.", "In cell 2, some or all of the glass's moves at the lowest site lead, without the guest, to a state 0.14 eV lower in r²SCAN. That energy counts from the lower glass, and the values that rest on it are unsure by as much.", "In cell 2, at the lowest site one of the host's C atoms has moved 2.9 Å, to another place. The search can miss lower sites of that sort, and the way to this one wasn't calculated.", "In cell 2, the motion across the highest saddle is chiefly that of the host's atoms, so the guest's own vibrations give a poor prefactor.", "In cell 3, some or all of the glass's moves at the lowest site lead, without the guest, to a state 0.15 eV lower in r²SCAN. That energy counts from the lower glass, and the values that rest on it are unsure by as much.", "In cell 3, at the lowest site one of the host's C atoms has moved 2.2 Å, to another place. The search can miss lower sites of that sort, and the way to this one wasn't calculated.", "In cell 3, the motion across the highest saddle is chiefly that of the host's atoms, so the guest's own vibrations give a poor prefactor."]}, "run_times": ["r²SCAN relaxation of the glass alone, in VASP, 3 runs (108 atoms): 437 to 522 s each on 16 vCPUs (AMD EPYC, Intel Xeon).", "a map of the guest's sites and hops on the learned potential PET-MAD-S 1.6, 3 runs (109 atoms): 3,129 to 5,613 s each on 32 vCPUs (AMD EPYC).", "r²SCAN single points, relaxations and vibrations at the guest's sites, in VASP, 5 runs (109 atoms): 623 to 2,761 s each on 32 vCPUs (AMD EPYC, Intel Xeon).", "final r²SCAN single point without spin, in VASP, 11 runs (108 to 109 atoms): 866 to 1,689 s each on 32 vCPUs (AMD EPYC, Intel Xeon).", "final r²SCAN single point with spin, in VASP, 3 runs (108 atoms): 2,179 to 2,571 s each on 32 vCPUs (Intel Xeon).", "r²SCAN single points with and without spin, in VASP, 8 runs (108 to 109 atoms): 396 to 596 s each on 16 vCPUs (AMD EPYC, Intel Xeon).", "final PBEsol single point without spin, in VASP, 11 runs (108 to 109 atoms): 368 to 591 s each on 32 vCPUs (AMD EPYC, Intel Xeon).", "final RPBE single point without spin, in VASP, 11 runs (108 to 109 atoms): 336 to 603 s each on 32 vCPUs (AMD EPYC, Intel Xeon).", "r²SCAN relaxation of the glass with its guest taken out, in VASP, 15 runs (108 atoms): 572 to 1,953 s each on 16 vCPUs (AMD EPYC, Intel Xeon).", "r²SCAN single points, saddles and vibrations along the guest's chains of hops, in VASP, 3 runs (109 atoms): 4,425 to 11,517 s each on 32 vCPUs (AMD EPYC, Intel Xeon).", "the guest in the host's atoms' places, on the learned potential PET-MAD-S 1.6, 3 runs (109 atoms): 1,896 to 2,301 s each on 32 vCPUs (AMD EPYC, Intel Xeon).", "r²SCAN single points of the guest's gas or crystal, in VASP (2 atoms): 239 s on 16 vCPUs (AMD EPYC).", "PBEsol single points of the guest's gas or crystal, in VASP (2 atoms): 205 s on 16 vCPUs (AMD EPYC).", "RPBE single points of the guest's gas or crystal, in VASP (2 atoms): 205 s on 16 vCPUs (AMD EPYC)."]}